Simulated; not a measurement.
{"formula": "YSb", "space_group": "Fm-3m", "property": "the thermal expansion, the Grüneisen parameter, and the volume and bulk modulus when warm", "method": {"name": "quasi-harmonic phonons, starting from the crystal as relaxed in r²SCAN+rVV10", "program": "The DFT code; the learned potential PET-OMAD; the learned potential PET-MAD; the learned potential PET-OMat", "settings": {"functional": "r2SCAN", "axes": false}, "run_in": "r²SCAN+rVV10", "by_quantity": ["bulk modulus: r²SCAN+rVV10, Reuss's bound at 300 K", "Grüneisen parameter, linear thermal expansion: r²SCAN+rVV10, quasi-harmonic to first order, at 300 K", "heat capacity: r²SCAN+rVV10, quasi-harmonic to first order, at constant pressure, with the electrons' part, if any, at 300 K", "mean linear thermal expansion: r²SCAN+rVV10, quasi-harmonic to first order"], "in_general": "Phonons at a few wavevectors are calculated with the crystal pulled and pushed, after relaxing it in the chosen functional. Grüneisen's relation gives the expansion, at the volume of 0 K. Further anharmonicity and magnetic disorder are left out. For 50 simple crystals at 300 K, PBEsol and r²SCAN were typically 5–10% off measurement, and one time in ten a quarter off (Adachi, 2009; Corruccini and Gniewek, 1961; others). The DFT code gives the forces and stresses. Our own scripts take the compliance and the phonons by finite differences, and sum over the modes. Learned potentials, on structures that they relaxed, usually guide the choice of wavevectors and swelling.", "caveats": ["Learned potentials only chose its wavevectors and screened its stability.", "This first-order formula was chosen here over the full quasi-harmonic one because it matched measured expansions better, and this crystal may have been among those compared."]}, "values": {"mean_linear_thermal_expansion_at_300_K_by_r²SCAN+rVV10_in_10⁻⁶/K": 9.7, "mean_linear_thermal_expansion_from_300_to_1000_K_by_r²SCAN+rVV10_in_10⁻⁶/K": 9.9, "mean_Grüneisen_parameter_at_300_K_by_r²SCAN+rVV10": 1.39, "thermal_pressure_coefficient_at_300_K_by_r²SCAN+rVV10_in_MPa/K": 1.88, "Reuss_bulk_modulus_at_300_K_by_r²SCAN+rVV10_in_GPa": "63.6 (and 65.6 at 0 K without vibrations)", "heat_capacity_at_constant_pressure_at_300_K_by_r²SCAN+rVV10_in_J/(K·mol_of_atoms)": 24.5, "volume_at_300_K_with_vibrations_by_r²SCAN+rVV10_in_Å³_per_atom": "29.84 (and 29.56 without them)", "mean_linear_thermal_expansion_at_300_K_in_the_full_quasi-harmonic_approximation_by_r²SCAN+rVV10_in_10⁻⁶/K": 10.1, "share_of_the_positive_part_of_the_expansion_at_300_K_that_modes_with_a_negative_Grüneisen_parameter_cancel_by_r²SCAN+rVV10_in_%": 1}, "structure": {"cell": {"a": 6.184}, "sites": [["Y", "4a", 0, 0, 0], ["Sb", "4b", 0.5, 0.5, 0.5]], "relaxed_in": "r²SCAN+rVV10", "starting_structure": "a measured one from the Crystallography Open Database"}, "notes_on_the_results": {"notes": ["Thermal expansion, quasi-harmonic to first order, in the DFT code with r²SCAN+rVV10. The phonons are frozen waves at 5 special wavevectors, in supercells of up to 8 atoms, with the crystal pulled and pushed by up to 0.8%. The wavevectors were chosen by the learned potentials PET-OMAD and PET-MAD, which give 11.4 and 13.8 × 10⁻⁶/K for the mean coefficient, on structures that the potentials relaxed and DFT didn't. In our tests such a set typically missed a denser one's mean coefficient by 1%, and one time in ten by 4%.", "At 300 K the mean linear coefficient is 9.7 × 10⁻⁶/K. The mean coefficient is 7.2 at 100 K, 9.2 at 200 K, 9.8 at 400 K, 9.9 at 500 K, 9.9 at 700 K, 9.9 at 1000 K and 9.9 at 1300 K, and averages 9.9 from 300 to 1000 K. The modes and the stiffness are kept as at 0 K, so a real crystal's coefficient usually rises further when hot.", "At 300 K the coefficient is the mean Grüneisen parameter, 1.39, times the heat capacity, 1.36 J/(K cm³), over three times the bulk modulus, 64.9 GPa by Reuss's bound, all at the volume that zero-point motion gives at 0 K. The first two multiply to the thermal pressure coefficient, by which the pressure rises at fixed volume: 1.88 MPa/K. The full quasi-harmonic approximation, which lets the crystal soften as it swells and here, as a simplification, takes each frequency as a straight line in the strain, gives 10.1 × 10⁻⁶/K, which is no surer.", "The lowest third of the modes, at 80 cm⁻¹ on average and with 57% of their kinetic energy on Sb, have a Grüneisen parameter of 0.70, and add 1.7 × 10⁻⁶/K to the mean coefficient. For the middle third (133 cm⁻¹, 56% on Sb) those are 1.66 and 3.8, and for the highest (167 cm⁻¹, 64% on Y) 1.85 and 4.2. In our test, a finer set of wavevectors typically moved such a parameter by under 0.1, but by up to 0.4, and a frequency by up to 6%. Modes with a negative Grüneisen parameter cancel under 1% of what the rest adds.", "Zero-point motion changes the static crystal's volume by +0.31%, and warming to 300 K by a further +0.64%, which makes 29.84 Å³ per atom. That takes the bulk modulus from the static crystal's 65.6 GPa to 63.6. The heat capacity at 300 K is 24.2 J/(K·mol of atoms) at constant volume, and 24.5 at constant pressure. Of each, 0.1 is the electrons'.", "The calculated modes' frequencies follow, in cm⁻¹ at the volume of 0 K, with each one's Grüneisen parameter under an even pressure in brackets. At q = (1/4, 1/4, 1/4), which stands for 12.5% of the zone: 2 × 68 (1.78), 92 (1.09), 2 × 154 (1.96), 188 (1.15). At q = (1/2, 0, 0), which stands for 12.5% of the zone: 2 × 49 (−0.04), 122 (1.96), 152 (1.15), 2 × 165 (2.07). At q = (3/4, 1/4, 1/4), which stands for 37.5% of the zone: 88 (1.17), 98 (0.97), 107 (0.74), 150 (2.14), 159 (2.06), 174 (1.71). At q = (1/2, 1/2, 0), which stands for 25.0% of the zone: 66 (−0.18), 114 (2.12), 130 (1.75), 136 (1.36), 166 (1.27), 168 (2.09). At W, which stands for 12.5% of the zone: 2 × 77 (−0.07), 131 (1.38), 146 (1.78), 2 × 168 (2.17). Here q is in the reciprocal axes of the conventional cell.", "In DFT the crystal is stable at the wavevectors that were calculated, near the volume that zero-point motion gives it, and hasn't been tested elsewhere. The electrons are smeared by 0.25 eV, which can hide an instability that comes from states near the Fermi level. The crystal is stable throughout the zone in the learned potentials PET-OMAD, PET-MAD and PET-OMat, on structures that the potentials relaxed and DFT didn't. Left out are defects, melting and other changes of phase, and any anharmonicity beyond the modes' shift with strain."], "on_the_method": {"caveats": ["The wavevectors were chosen by the learned potentials PET-OMAD and PET-MAD, which give 11.4 and 13.8 × 10⁻⁶/K for the mean coefficient, on structures that the potentials relaxed and DFT didn't. In our tests such a set typically missed a denser one's mean coefficient by 1%, and one time in ten by 4%.", "For the middle third (133 cm⁻¹, 56% on Sb) those are 1.66 and 3.8, and for the highest (167 cm⁻¹, 64% on Y) 1.85 and 4.2. In our test, a finer set of wavevectors typically moved such a parameter by under 0.1, but by up to 0.4, and a frequency by up to 6%."]}}, "run_times": {"this_calculation": ["The learned potential PET-OMAD, relaxation, and quasi-harmonic phonons in supercells (2-atom unit cell): 32 s on 4 vCPUs (AMD EPYC).", "The learned potential PET-MAD, relaxation, and quasi-harmonic phonons in supercells (2-atom unit cell): 36 s on 4 vCPUs (AMD EPYC).", "The learned potential PET-OMat, relaxation, and quasi-harmonic phonons in supercells (2-atom unit cell): 31 s on 4 vCPUs (AMD EPYC).", "r²SCAN+rVV10 single point, 7 runs: from 5 s (2 atoms, 16×16×16 k-mesh) to 88 s (8 atoms, 108 k-points) on 4 vCPUs, summing to 2.1 min.", "r²SCAN+rVV10 single point, 11 runs (8 atoms): from 21 s to 39 s (both of those: 128 k-points) on 16 vCPUs, summing to 5.6 min.", "Together these used 1.7 vCPU-hours."]}}